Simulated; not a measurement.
{"formula": "Mg3MoN4", "space_group": "C2/m", "property": "dielectric response", "method": {"name": "r²SCAN perturbation theory, at 0 K", "program": "dft", "known_error": "In our tests against measurements, in r²SCAN, electronic permittivities over 5, in transition metals' compounds, were typically 16% too high (12 crystals), and static ones under 20 in those compounds were 13% off (10, mostly measured at room temperature)."}, "notes": ["The indices and the reflectance, at normal incidence, hold well below the gap and above the vibrations, and the polarisability is by Clausius and Mossotti's relation. A single permittivity is a mean over directions, and the single index and the reflectance follow from the mean electronic permittivity. The principal indices are listed lowest first, and the birefringence is their spread.", "Tensors have x along a and y in the plane of a and b, and a Born tensor is that of the atom at its site's listed position, with a row for each direction of the field. An element's sites are numbered in the structure's order.", "The listed frequencies are harmonic, at Γ and transverse, with each degenerate set given once. Stability away from Γ wasn't calculated.", "The remaining notes are on the crystal's structure and ground state.", "The gap in r²SCAN is typically 20 to 30% too narrow, by our tests."], "caution": "Some of these results are doubtful; see the notes after them.", "values": {"static_permittivity": 12.1, "electronic_permittivity": 5.29, "ionic_permittivity": 6.86, "refractive_index": 2.3, "principal_refractive_indices": [2.267, 2.272, 2.362], "birefringence": 0.094, "reflectance_below_the_gap": 0.155, "electronic_polarisability_Å3_per_formula_unit": 13.7, "static_permittivity_tensor": [[16.7, 0, 0.02], [0, 10.4, 0], [0.02, 0, 9.38]], "electronic_permittivity_tensor": [[5.54, 0, -0.13], [0, 5.16, 0], [-0.13, 0, 5.18]], "born_charges_e": [{"site": "Mg1", "mean": 2.21, "tensor": [[2.56, 0, 0.45], [0, 2.65, 0], [0.46, 0, 1.43]]}, {"site": "Mg2", "mean": 2.07, "tensor": [[2.09, -0.53, -0.18], [-0.85, 1.73, 0.4], [-0.03, -0.32, 2.38]]}, {"site": "Mo", "mean": 3.81, "tensor": [[4.48, 0, -0.17], [0, 3.48, 0], [-0.46, 0, 3.48]]}, {"site": "N1", "mean": -2.59, "tensor": [[-4.64, 0, -0.01], [0, -1.82, 0], [0.03, 0, -1.32]]}, {"site": "N2", "mean": -2.36, "tensor": [[-2.15, 0, 0.67], [0, -1.24, 0], [0.49, 0, -3.68]]}, {"site": "N3", "mean": -2.6, "tensor": [[-2.2, -0.54, -0.29], [-0.2, -3.26, -1.08], [-0.23, -1.08, -2.33]]}], "infrared_active_frequencies_cm-1": [203, 232, 272, 294, 298, 313, 324, 328, 344, 390, 391, 421, 479, 489, 511, 547, 561, 669, 750, 776, 887], "permittivity_that_each_adds": [0.07, 0.01, 1.55, 0.46, 0.06, 0.23, 0.24, 0.06, 0.31, 0.47, 0.88, 0.05, 0.02, 0.07, 0.46, 0.22, 0.2, 0.64, 0.4, 0.42, 0.02], "other_optical_frequencies_cm-1": [129, 137, 163, 209, 257, 264, 297, 299, 335, 344, 350, 373, 378, 409, 469, 481, 493, 527, 539, 572, 705, 716, 778, 882], "highest_polar_longitudinal_frequency_cm-1": 916}, "structure": {"cell": {"a": 9.08, "b": 7.12, "c": 6.028, "beta": 90.48}, "sites": [["Mg", "4i", 0.1138, 0, 0.3238], ["Mg", "8j", 0.1175, 0.2678, 0.8317], ["Mo", "4i", 0.3316, 0, 0.6696], ["N", "4i", 0.1247, 0, 0.682], ["N", "4i", 0.3568, 0, 0.3663], ["N", "8j", 0.1234, 0.2755, 0.18]], "relaxed_in": "r²SCAN", "starting_structure": "a calculated one from the Materials Project"}, "ground_state": {"method": "r²SCAN", "program": "dft", "energy_above_hull_meV_per_atom": 30, "magnetic_order": "none"}, "notes_on_the_results": {"notes": ["The k-mesh may be coarse for the vibrations. It wasn't refined further, since a small error in their forces would change the static permittivity by under 4%.", "Of the 6.86 that the ions add to the mean permittivity, 1.55 comes from the vibration at 272 cm⁻¹ (kinetic energy 66% Mg and 26% N), 0.88 from that at 391 cm⁻¹ (58% N and 41% Mg) and 0.64 from that at 669 cm⁻¹ (85% N and 12% Mo). The polar vibrations' mean frequency, weighted by what each adds and taken over inverse squares, is 367 cm⁻¹.", "The lowest optical vibration's kinetic energy is 40% Mo, 35% Mg and 25% N, and the highest one's 98% N.", "The structure's symmetry forbids piezoelectricity.", "The remaining notes are on the crystal's structure and ground state.", "The crystal lies 30 meV per atom above another structure of this formula, one from the Materials Project in space group Pmn2_1."]}, "run_times": {"this_property": ["r²SCAN DFPT Γ-point phonons, permittivity and Born charges with their ground state (16 atoms, 90 k-points, further k-points of its own for the field's response): 35 s on 16 vCPUs (AMD EPYC)."]}}